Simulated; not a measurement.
{"formula": "BaSr5Ca6", "space_group": "C2/m", "property": "a calculation that gave no result", "of": {"calculation": "a calculation of field gradients", "settings": {"element": "Ba", "spin_orbit": false}}, "method": {"name": "a calculation of field gradients, for the crystal as relaxed in r²SCAN", "program": "dft"}, "caution": "The crystal's structure or ground state is in some doubt; see the notes after the results.", "structure": {"cell": {"a": 7.151, "b": 12.395, "c": 13.887, "beta": 99.94}, "sites": [["Ba", "2a", 0, 0, 0], ["Sr", "2d", 0, 0.5, 0.5], ["Sr", "4g", 0, 0.3334, 0], ["Sr", "4h", 0, 0.1668, 0.5], ["Ca", "4i", 0.2522, 0, 0.7487], ["Ca", "8j", 0.2484, 0.3321, 0.7487]], "relaxed_in": "r²SCAN", "starting_structure": "a calculated one from the Alexandria database"}, "ground_state": {"method": "r²SCAN", "program": "dft", "energy_above_hull_meV_per_atom": 31, "magnetic_order": "antiferromagnetic"}, "notes_on_the_results": {"notes": ["The electrons settled in another state when they were calculated again.", "The remaining notes are on the crystal's structure and ground state.", "DFT often gives a metal weak moments that the real one lacks, so this one's may not be real."]}, "run_times": {"this_calculation": ["r²SCAN single point with electric field gradients, 3 runs (24 atoms, spin-polarised): from 7.8 min (192 k-points) to 18 min (80 k-points) on 16 vCPUs, summing to 40 min."]}}